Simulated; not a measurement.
{"formula": "YScPdAg", "space_group": "F-43m", "property": "plasma frequency and Fermi velocity", "method": {"name": "r²SCAN", "program": "The DFT code and BoltzTraP2 26.3.1", "known_error": "In our tests on 28 metals, its plasma frequencies missed the measured ones by 13% in the median and were mostly too high, most of all in the magnets Fe and FeSn, at 1.7 and 2.6 times the measured."}, "notes": ["BoltzTraP2 interpolated the bands from 220 irreducible k-points. The sums over the Fermi surface are at 300 K, without spin–orbit coupling. The plasma frequency is Drude's, unscreened. All electrons are taken to have one mean free path λ, which isn't calculated. Correlations that make electrons heavier are left out."], "structure": {"cell": {"a": 6.925}, "sites": [["Y", "4a", 0, 0, 0], ["Sc", "4b", 0.5, 0.5, 0.5], ["Pd", "4c", 0.25, 0.25, 0.25], ["Ag", "4d", 0.75, 0.75, 0.75]], "relaxed_in": "r²SCAN", "starting_structure": "a calculated one from the Alexandria database"}, "values": {"plasma_frequency_eV": 5.52, "rms_fermi_velocity_1e5_m_per_s": 5.73, "resistivity_times_mean_free_path_1e-16_ohm_m2": 9.6}, "ground_state": {"method": "r²SCAN", "program": "dft", "energy_above_hull_meV_per_atom": 57, "magnetic_order": "none"}, "notes_on_the_results": {"notes": ["On their own k-mesh, these sums have 0.74 states per eV and atom at the Fermi level."]}, "run_times": {"this_property": ["r²SCAN single point with band energies, 5 runs (4 atoms, 8×8×8 k-mesh): from 14 s (bands at 45 k-points) to 35 s (bands at 320 k-points) on 4 vCPUs (Intel Xeon), summing to 1.8 min.", "BoltzTraP2, band interpolation and Boltzmann transport, 3 runs (4 atoms, 4 bands): from 6 s (104 irreducible k-points) to 8 s (220 irreducible k-points) on 4 vCPUs (AMD EPYC), summing to 21 s.", "Together these used 8.7 vCPU-minutes."]}}